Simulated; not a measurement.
{"formula": "MnSb3(PO4)6", "space_group": "P1", "property": "infrared spectrum", "method": {"name": "r²SCAN+U (U = 1.7 eV on Mn), from the harmonic vibrations at Γ and the Born charges, with those charges from Berry phases, and with the electronic permittivity in HSE06", "program": "dft", "known_error": "In our tests of r²SCAN on 200 measured infrared and Raman lines of 41 crystals, half of the frequencies were within 1.6% and nine in ten within 7%, soft ones worst, but no intensity was compared with a measurement; none of those tests was on a magnet."}, "notes": ["In our tests HSE06's electronic permittivity was 5% below the measured one in MnO, and 7 to 25% below PBEsol+U's in four oxides.", "By symmetry, the optical modes are 99A, seen in both Raman and infrared spectra.", "Only a few kinds of bond are examined in naming a mode's motion, so it may also stretch others.", "The lines are at their harmonic, transverse frequencies. Stability away from Γ wasn't calculated. Intensities are areas, averaged over directions and for a mole of the formula as it's written. A relative one has the largest as 100. Only the main shares of the kinetic energy are given.", "The values leave out spin–orbit coupling.", "The remaining notes are on the crystal's structure and ground state.", "In our tests on oxides, the gap in r²SCAN with a U missed measured ones by 0.5 eV on average, and was about as often too wide as too narrow.", "r²SCAN+U can choose the wrong magnetic order, or give one to a crystal that really has none.", "With a U, an order of the d orbitals can distort a crystal far more than it really does."], "caution": "Some of these results are doubtful; see the notes after them.", "values": {"infrared_active_lines": 99, "strongest_line_cm-1": 1017, "its_intensity_km_per_mol": 3104, "total_intensity_km_per_mol": 30980, "highest_polar_longitudinal_frequency_cm-1": 1282, "lines": [{"frequency_cm-1": 69, "symmetry": "A", "relative_intensity": 0, "raman_active": true, "kinetic_energy": "O 86%", "motion": "turns PO₄ groups"}, {"frequency_cm-1": 81, "symmetry": "A", "relative_intensity": 0, "raman_active": true, "kinetic_energy": "O 86%", "motion": "turns PO₄ groups"}, {"frequency_cm-1": 101, "symmetry": "A", "relative_intensity": 0, "raman_active": true, "kinetic_energy": "O 78%, P 16%", "motion": "shifts PO₄ groups"}, {"frequency_cm-1": 108, "symmetry": "A", "relative_intensity": 0, "raman_active": true, "kinetic_energy": "O 76%"}, {"frequency_cm-1": 119, "symmetry": "A", "relative_intensity": 0, "raman_active": true, "kinetic_energy": "O 68%"}, {"frequency_cm-1": 123, "symmetry": "A", "relative_intensity": 0, "raman_active": true, "kinetic_energy": "O 78%"}, {"frequency_cm-1": 130, "symmetry": "A", "relative_intensity": 0, "raman_active": true, "kinetic_energy": "O 64%, Sb 19%"}, {"frequency_cm-1": 138, "symmetry": "A", "relative_intensity": 0, "raman_active": true, "kinetic_energy": "O 75%, Sb 19%"}, {"frequency_cm-1": 146, "symmetry": "A", "relative_intensity": 0, "raman_active": true, "kinetic_energy": "O 46%, Sb 35%"}, {"frequency_cm-1": 152, "symmetry": "A", "relative_intensity": 0, "raman_active": true, "kinetic_energy": "Sb 48%, O 39%"}, {"frequency_cm-1": 157, "symmetry": "A", "relative_intensity": 1, "raman_active": true, "kinetic_energy": "O 50%, Sb 36%"}, {"frequency_cm-1": 162, "symmetry": "A", "relative_intensity": 0, "raman_active": true, "kinetic_energy": "O 54%, Sb 30%, P 16%"}, {"frequency_cm-1": 164, "symmetry": "A", "relative_intensity": 1, "raman_active": true, "kinetic_energy": "O 61%, P 22%, Sb 16%", "motion": "shifts PO₄ groups"}, {"frequency_cm-1": 172, "symmetry": "A", "relative_intensity": 1, "raman_active": true, "kinetic_energy": "O 56%, Sb 23%, P 17%"}, {"frequency_cm-1": 181, "symmetry": "A", "relative_intensity": 0, "raman_active": true, "kinetic_energy": "O 40%, Sb 31%, Mn 19%"}, {"frequency_cm-1": 183, "symmetry": "A", "relative_intensity": 0, "raman_active": true, "kinetic_energy": "O 50%, Sb 25%, Mn 15%"}, {"frequency_cm-1": 186, "symmetry": "A", "relative_intensity": 2, "raman_active": true, "kinetic_energy": "O 61%, P 23%", "motion": "shifts PO₄ groups"}, {"frequency_cm-1": 195, "symmetry": "A", "relative_intensity": 0, "raman_active": true, "kinetic_energy": "O 80%"}, {"frequency_cm-1": 199, "symmetry": "A", "relative_intensity": 0, "raman_active": true, "kinetic_energy": "O 86%", "motion": "turns PO₄ groups"}, {"frequency_cm-1": 203, "symmetry": "A", "relative_intensity": 7, "raman_active": true, "kinetic_energy": "O 76%"}, {"frequency_cm-1": 212, "symmetry": "A", "relative_intensity": 4, "raman_active": true, "kinetic_energy": "O 75%"}, {"frequency_cm-1": 219, "symmetry": "A", "relative_intensity": 3, "raman_active": true, "kinetic_energy": "O 83%", "motion": "turns PO₄ groups"}, {"frequency_cm-1": 225, "symmetry": "A", "relative_intensity": 4, "raman_active": true, "kinetic_energy": "O 82%", "motion": "turns PO₄ groups"}, {"frequency_cm-1": 237, "symmetry": "A", "relative_intensity": 9, "raman_active": true, "kinetic_energy": "O 79%"}, {"frequency_cm-1": 245, "symmetry": "A", "relative_intensity": 7, "raman_active": true, "kinetic_energy": "O 81%", "motion": "turns PO₄ groups"}, {"frequency_cm-1": 246, "symmetry": "A", "relative_intensity": 0, "raman_active": true, "kinetic_energy": "O 84%"}, {"frequency_cm-1": 247, "symmetry": "A", "relative_intensity": 12, "raman_active": true, "kinetic_energy": "O 82%", "motion": "turns PO₄ groups"}, {"frequency_cm-1": 256, "symmetry": "A", "relative_intensity": 1, "raman_active": true, "kinetic_energy": "O 63%, Sb 19%"}, {"frequency_cm-1": 261, "symmetry": "A", "relative_intensity": 3, "raman_active": true, "kinetic_energy": "O 56%, Sb 31%"}, {"frequency_cm-1": 266, "symmetry": "A", "relative_intensity": 0, "raman_active": true, "kinetic_energy": "O 64%, Sb 26%"}, {"frequency_cm-1": 276, "symmetry": "A", "relative_intensity": 7, "raman_active": true, "kinetic_energy": "O 54%, Mn 27%"}, {"frequency_cm-1": 286, "symmetry": "A", "relative_intensity": 2, "raman_active": true, "kinetic_energy": "O 79%"}, {"frequency_cm-1": 296, "symmetry": "A", "relative_intensity": 2, "raman_active": true, "kinetic_energy": "O 75%"}, {"frequency_cm-1": 304, "symmetry": "A", "relative_intensity": 3, "raman_active": true, "kinetic_energy": "O 69%"}, {"frequency_cm-1": 307, "symmetry": "A", "relative_intensity": 0, "raman_active": true, "kinetic_energy": "O 74%, P 17%", "motion": "shifts PO₄ groups"}, {"frequency_cm-1": 320, "symmetry": "A", "relative_intensity": 3, "raman_active": true, "kinetic_energy": "O 60%, Mn 22%"}, {"frequency_cm-1": 323, "symmetry": "A", "relative_intensity": 0, "raman_active": true, "kinetic_energy": "O 81%"}, {"frequency_cm-1": 333, "symmetry": "A", "relative_intensity": 1, "raman_active": true, "kinetic_energy": "O 82%"}, {"frequency_cm-1": 338, "symmetry": "A", "relative_intensity": 3, "raman_active": true, "kinetic_energy": "O 72%"}, {"frequency_cm-1": 352, "symmetry": "A", "relative_intensity": 12, "raman_active": true, "kinetic_energy": "O 75%"}, {"frequency_cm-1": 358, "symmetry": "A", "relative_intensity": 26, "raman_active": true, "kinetic_energy": "O 69%, Sb 18%"}, {"frequency_cm-1": 362, "symmetry": "A", "relative_intensity": 18, "raman_active": true, "kinetic_energy": "O 76%"}, {"frequency_cm-1": 370, "symmetry": "A", "relative_intensity": 16, "raman_active": true, "kinetic_energy": "O 77%"}, {"frequency_cm-1": 378, "symmetry": "A", "relative_intensity": 1, "raman_active": true, "kinetic_energy": "O 77%"}, {"frequency_cm-1": 383, "symmetry": "A", "relative_intensity": 7, "raman_active": true, "kinetic_energy": "O 78%"}, {"frequency_cm-1": 399, "symmetry": "A", "relative_intensity": 11, "raman_active": true, "kinetic_energy": "O 88%", "motion": "bends PO₄ groups"}, {"frequency_cm-1": 402, "symmetry": "A", "relative_intensity": 7, "raman_active": true, "kinetic_energy": "O 88%", "motion": "bends PO₄ groups"}, {"frequency_cm-1": 411, "symmetry": "A", "relative_intensity": 2, "raman_active": true, "kinetic_energy": "O 92%", "motion": "bends PO₄ groups"}, {"frequency_cm-1": 418, "symmetry": "A", "relative_intensity": 0, "raman_active": true, "kinetic_energy": "O 92%", "motion": "bends PO₄ groups"}, {"frequency_cm-1": 429, "symmetry": "A", "relative_intensity": 0, "raman_active": true, "kinetic_energy": "O 93%", "motion": "bends PO₄ groups"}, {"frequency_cm-1": 433, "symmetry": "A", "relative_intensity": 1, "raman_active": true, "kinetic_energy": "O 96%", "motion": "bends PO₄ groups"}, {"frequency_cm-1": 434, "symmetry": "A", "relative_intensity": 2, "raman_active": true, "kinetic_energy": "O 91%", "motion": "bends PO₄ groups"}, {"frequency_cm-1": 442, "symmetry": "A", "relative_intensity": 3, "raman_active": true, "kinetic_energy": "O 92%", "motion": "bends PO₄ groups"}, {"frequency_cm-1": 449, "symmetry": "A", "relative_intensity": 1, "raman_active": true, "kinetic_energy": "O 89%", "motion": "bends PO₄ groups"}, {"frequency_cm-1": 449, "symmetry": "A", "relative_intensity": 2, "raman_active": true, "kinetic_energy": "O 86%", "motion": "bends PO₄ groups"}, {"frequency_cm-1": 459, "symmetry": "A", "relative_intensity": 0, "raman_active": true, "kinetic_energy": "O 88%", "motion": "bends PO₄ groups"}, {"frequency_cm-1": 464, "symmetry": "A", "relative_intensity": 6, "raman_active": true, "kinetic_energy": "O 86%", "motion": "bends PO₄ groups"}, {"frequency_cm-1": 530, "symmetry": "A", "relative_intensity": 2, "raman_active": true, "kinetic_energy": "O 66%, P 32%", "motion": "bends PO₄ groups"}, {"frequency_cm-1": 541, "symmetry": "A", "relative_intensity": 3, "raman_active": true, "kinetic_energy": "O 60%, P 37%", "motion": "bends PO₄ groups"}, {"frequency_cm-1": 551, "symmetry": "A", "relative_intensity": 1, "raman_active": true, "kinetic_energy": "O 58%, P 38%", "motion": "bends PO₄ groups"}, {"frequency_cm-1": 553, "symmetry": "A", "relative_intensity": 0, "raman_active": true, "kinetic_energy": "O 65%, P 34%", "motion": "bends PO₄ groups"}, {"frequency_cm-1": 557, "symmetry": "A", "relative_intensity": 0, "raman_active": true, "kinetic_energy": "O 54%, P 41%", "motion": "bends PO₄ groups"}, {"frequency_cm-1": 559, "symmetry": "A", "relative_intensity": 1, "raman_active": true, "kinetic_energy": "O 63%, P 34%", "motion": "bends PO₄ groups"}, {"frequency_cm-1": 576, "symmetry": "A", "relative_intensity": 2, "raman_active": true, "kinetic_energy": "O 61%, P 36%", "motion": "bends PO₄ groups"}, {"frequency_cm-1": 582, "symmetry": "A", "relative_intensity": 5, "raman_active": true, "kinetic_energy": "O 58%, P 35%", "motion": "bends PO₄ groups"}, {"frequency_cm-1": 585, "symmetry": "A", "relative_intensity": 6, "raman_active": true, "kinetic_energy": "O 61%, P 31%", "motion": "bends PO₄ groups"}, {"frequency_cm-1": 589, "symmetry": "A", "relative_intensity": 0, "raman_active": true, "kinetic_energy": "O 60%, P 32%", "motion": "bends PO₄ groups"}, {"frequency_cm-1": 603, "symmetry": "A", "relative_intensity": 3, "raman_active": true, "kinetic_energy": "O 53%, P 36%", "motion": "bends PO₄ groups"}, {"frequency_cm-1": 605, "symmetry": "A", "relative_intensity": 0, "raman_active": true, "kinetic_energy": "O 55%, P 34%", "motion": "bends PO₄ groups"}, {"frequency_cm-1": 613, "symmetry": "A", "relative_intensity": 12, "raman_active": true, "kinetic_energy": "O 61%, P 38%", "motion": "bends PO₄ groups"}, {"frequency_cm-1": 629, "symmetry": "A", "relative_intensity": 0, "raman_active": true, "kinetic_energy": "O 61%, P 35%", "motion": "bends PO₄ groups"}, {"frequency_cm-1": 631, "symmetry": "A", "relative_intensity": 0, "raman_active": true, "kinetic_energy": "O 60%, P 36%", "motion": "bends PO₄ groups"}, {"frequency_cm-1": 649, "symmetry": "A", "relative_intensity": 4, "raman_active": true, "kinetic_energy": "O 60%, P 33%", "motion": "bends PO₄ groups"}, {"frequency_cm-1": 653, "symmetry": "A", "relative_intensity": 2, "raman_active": true, "kinetic_energy": "O 60%, P 32%", "motion": "bends PO₄ groups"}, {"frequency_cm-1": 664, "symmetry": "A", "relative_intensity": 0, "raman_active": true, "kinetic_energy": "O 58%, P 32%", "motion": "bends PO₄ groups"}, {"frequency_cm-1": 941, "symmetry": "A", "relative_intensity": 9, "raman_active": true, "kinetic_energy": "O 68%, P 32%", "motion": "stretches P–O antisymmetrically"}, {"frequency_cm-1": 944, "symmetry": "A", "relative_intensity": 0, "raman_active": true, "kinetic_energy": "O 67%, P 33%", "motion": "stretches P–O antisymmetrically"}, {"frequency_cm-1": 978, "symmetry": "A", "relative_intensity": 20, "raman_active": true, "kinetic_energy": "O 70%, P 30%", "motion": "stretches P–O antisymmetrically"}, {"frequency_cm-1": 981, "symmetry": "A", "relative_intensity": 32, "raman_active": true, "kinetic_energy": "O 66%, P 34%", "motion": "stretches P–O antisymmetrically"}, {"frequency_cm-1": 992, "symmetry": "A", "relative_intensity": 99, "raman_active": true, "kinetic_energy": "O 70%, P 30%", "motion": "stretches P–O antisymmetrically"}, {"frequency_cm-1": 1000, "symmetry": "A", "relative_intensity": 49, "raman_active": true, "kinetic_energy": "O 72%, P 28%", "motion": "stretches P–O antisymmetrically"}, {"frequency_cm-1": 1001, "symmetry": "A", "relative_intensity": 42, "raman_active": true, "kinetic_energy": "O 70%, P 29%", "motion": "stretches P–O antisymmetrically"}, {"frequency_cm-1": 1009, "symmetry": "A", "relative_intensity": 84, "raman_active": true, "kinetic_energy": "O 71%, P 29%", "motion": "stretches P–O antisymmetrically"}, {"frequency_cm-1": 1017, "symmetry": "A", "relative_intensity": 100, "raman_active": true, "kinetic_energy": "O 73%, P 27%", "motion": "stretches P–O antisymmetrically"}, {"frequency_cm-1": 1036, "symmetry": "A", "relative_intensity": 11, "raman_active": true, "kinetic_energy": "O 71%, P 29%", "motion": "stretches P–O antisymmetrically"}, {"frequency_cm-1": 1045, "symmetry": "A", "relative_intensity": 13, "raman_active": true, "kinetic_energy": "O 71%, P 29%", "motion": "stretches P–O antisymmetrically"}, {"frequency_cm-1": 1049, "symmetry": "A", "relative_intensity": 22, "raman_active": true, "kinetic_energy": "O 90%", "motion": "stretches P–O"}, {"frequency_cm-1": 1052, "symmetry": "A", "relative_intensity": 4, "raman_active": true, "kinetic_energy": "O 93%", "motion": "stretches P–O"}, {"frequency_cm-1": 1060, "symmetry": "A", "relative_intensity": 19, "raman_active": true, "kinetic_energy": "O 85%", "motion": "stretches P–O"}, {"frequency_cm-1": 1061, "symmetry": "A", "relative_intensity": 10, "raman_active": true, "kinetic_energy": "O 89%", "motion": "stretches P–O"}, {"frequency_cm-1": 1068, "symmetry": "A", "relative_intensity": 17, "raman_active": true, "kinetic_energy": "O 95%", "motion": "stretches P–O"}, {"frequency_cm-1": 1076, "symmetry": "A", "relative_intensity": 13, "raman_active": true, "kinetic_energy": "O 95%", "motion": "stretches P–O"}, {"frequency_cm-1": 1112, "symmetry": "A", "relative_intensity": 70, "raman_active": true, "kinetic_energy": "O 64%, P 36%", "motion": "stretches P–O antisymmetrically"}, {"frequency_cm-1": 1122, "symmetry": "A", "relative_intensity": 71, "raman_active": true, "kinetic_energy": "O 64%, P 36%", "motion": "stretches P–O antisymmetrically"}, {"frequency_cm-1": 1166, "symmetry": "A", "relative_intensity": 3, "raman_active": true, "kinetic_energy": "O 70%, P 30%", "motion": "stretches P–O antisymmetrically"}, {"frequency_cm-1": 1180, "symmetry": "A", "relative_intensity": 10, "raman_active": true, "kinetic_energy": "O 65%, P 35%", "motion": "stretches P–O antisymmetrically"}, {"frequency_cm-1": 1184, "symmetry": "A", "relative_intensity": 9, "raman_active": true, "kinetic_energy": "O 68%, P 32%", "motion": "stretches P–O antisymmetrically"}, {"frequency_cm-1": 1222, "symmetry": "A", "relative_intensity": 46, "raman_active": true, "kinetic_energy": "O 60%, P 40%", "motion": "stretches P–O antisymmetrically"}, {"frequency_cm-1": 1279, "symmetry": "A", "relative_intensity": 2, "raman_active": true, "kinetic_energy": "O 61%, P 39%", "motion": "stretches P–O antisymmetrically"}]}, "structure": {"cell": {"a": 8.253, "b": 8.299, "c": 8.8, "alpha": 62.09, "beta": 89.97, "gamma": 60.62}, "sites": [["Mn", "1a", 0, 0, 0], ["Sb", "1a", 0.2098, 0.5802, 0.6294], ["Sb", "1a", 0.4932, 0.0098, 0.4859], ["Sb", "1a", 0.7017, 0.5938, 0.1119], ["P", "1a", 0.0991, 0.0843, 0.2974], ["P", "1a", 0.3153, 0.0802, 0.8133], ["P", "1a", 0.386, 0.5055, 0.3069], ["P", "1a", 0.5989, 0.514, 0.8068], ["P", "1a", 0.8166, 0.8005, 0.3028], ["P", "1a", 0.8922, 0.7933, 0.813], ["O", "1a", 0.0935, 0.672, 0.7904], ["O", "1a", 0.1304, 0.0386, 0.1496], ["O", "1a", 0.1377, 0.885, 0.4779], ["O", "1a", 0.1758, 0.0106, 0.8551], ["O", "1a", 0.195, 0.6576, 0.1671], ["O", "1a", 0.2357, 0.3023, 0.7931], ["O", "1a", 0.2398, 0.147, 0.3253], ["O", "1a", 0.3453, 0.111, 0.6306], ["O", "1a", 0.3734, 0.479, 0.4925], ["O", "1a", 0.4565, 0.448, 0.7944], ["O", "1a", 0.4884, 0.2739, 0.3373], ["O", "1a", 0.5164, 0.917, 0.9602], ["O", "1a", 0.5233, 0.7293, 0.6225], ["O", "1a", 0.5355, 0.5711, 0.2669], ["O", "1a", 0.559, 0.5715, 0.954], ["O", "1a", 0.6146, 0.9125, 0.329], ["O", "1a", 0.7393, 0.904, 0.637], ["O", "1a", 0.8039, 0.3441, 0.8451], ["O", "1a", 0.835, 0.6287, 0.2656], ["O", "1a", 0.836, 0.9745, 0.1563], ["O", "1a", 0.8671, 0.9613, 0.8509], ["O", "1a", 0.8787, 0.6087, 0.9656], ["O", "1a", 0.8901, 0.2734, 0.2588], ["O", "1a", 0.9721, 0.6595, 0.4864]], "relaxed_in": "r²SCAN+U (U = 1.7 eV on Mn)", "starting_structure": "a calculated one from the Alexandria database"}, "ground_state": {"method": "r²SCAN+U", "program": "dft", "energy_above_hull_meV_per_atom": 0, "magnetic_order": "ferromagnetic", "kind_of_order_is_decided_in_this_method": false}, "notes_on_the_results": {"notes": ["The second strongest line, at 992 cm⁻¹, is 99% as strong as the strongest, so a small error could make them change places.", "The Born charges, as means over directions and each element's atoms, are 3.59 for Mn, 5.16 for Sb, 3.97 for P and −1.79 for O. A line's dipole needn't follow from the mean Born charges, since their principal values run from 3.14 to 4.63 for P and from −3.56 to −0.83 for O.", "The remaining notes are on the crystal's structure and ground state.", "The crystal's relaxation began in space group R3 with 34 atoms in the primitive cell, and didn't keep that symmetry.", "The magnetic order is undecided, since the lowest states are too close to rank with confidence. The spins lie 8.3 Å or more apart and hardly couple, so they would be paramagnetic at all but the lowest temperatures."]}, "run_times": {"this_property": ["r²SCAN+U finite-difference Γ-point phonons with their ground state (34 atoms, 60 k-points, spin-polarised): 1.9 h on 16 vCPUs (Intel Xeon).", "r²SCAN+U single point with Berry-phase polarisation, 205 runs (34 atoms, 5×5×5 k-mesh, spin-polarised): 61 s to 4.2 min each on 16 vCPUs, summing to 6.9 h.", "HSE06 single point (34 atoms, 3×3×3 k-mesh, spin-polarised): 22 min on 16 vCPUs (Intel Xeon).", "HSE06 DFPT permittivity and Born charges with their ground state (34 atoms, 3×3×3 k-mesh, further k-points of its own for the field's response, spin-polarised): 23 min on 32 vCPUs (Intel Xeon).", "Together these used 159 vCPU-hours."]}}